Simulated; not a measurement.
{"formula": "SrZrO3", "space_group": "P4/mbm", "property": "dielectric response", "method": {"name": "r²SCAN perturbation theory, at 0 K", "program": "dft", "known_error": "In our tests against measurements, in r²SCAN, electronic permittivities under 5, in transition metals' compounds, were typically 10% off (4 crystals), and static ones over 40 were from 6 to 130% too high, the largest worst (8, mostly measured at room temperature)."}, "notes": ["The indices and the reflectance, at normal incidence, hold well below the gap and above the vibrations, and the polarisability is by Clausius and Mossotti's relation. A single permittivity is a mean over directions, and the single index and the reflectance follow from the mean electronic permittivity. The principal indices are listed lowest first, and the birefringence is their spread.", "Tensors have x along a and y in the plane of a and b, and a Born tensor is that of the atom at its site's listed position, with a row for each direction of the field. An element's sites are numbered in the structure's order.", "The listed frequencies are harmonic, at Γ and transverse, with each degenerate set given once. Stability away from Γ wasn't calculated.", "The remaining notes are on the crystal's structure and ground state.", "The gap in r²SCAN is typically 20 to 30% too narrow, by our tests."], "structure": {"cell": {"a": 5.775, "c": 4.185}, "sites": [["Sr", "2c", 0, 0.5, 0.5], ["Zr", "2a", 0, 0, 0], ["O", "2b", 0, 0, 0.5], ["O", "4g", 0.1941, 0.6941, 0]], "relaxed_in": "r²SCAN", "starting_structure": "a calculated one from the Materials Project"}, "values": {"static_permittivity": 118, "electronic_permittivity": 4.24, "ionic_permittivity": 114, "refractive_index": 2.06, "principal_refractive_indices": [2.055, 2.055, 2.069], "birefringence": 0.014, "reflectance_below_the_gap": 0.12, "electronic_polarisability_Å3_per_formula_unit": 8.65, "static_permittivity_tensor": [[160, 0, 0], [0, 160, 0], [0, 0, 33.8]], "electronic_permittivity_tensor": [[4.22, 0, 0], [0, 4.22, 0], [0, 0, 4.28]], "born_charges_e": [{"site": "Sr", "mean": 2.53, "tensor": [[2.46, 0.19, 0], [0.19, 2.46, 0], [0, 0, 2.69]]}, {"site": "Zr", "mean": 5.86, "tensor": [[5.85, -0.41, 0], [0.41, 5.85, 0], [0, 0, 5.88]]}, {"site": "O1", "mean": -2.78, "tensor": [[-1.82, 0.04, 0], [-0.04, -1.82, 0], [0, 0, -4.7]]}, {"site": "O2", "mean": -2.81, "tensor": [[-3.25, 1.36, 0], [1.36, -3.25, 0], [0, 0, -1.93]]}], "infrared_active_frequencies_cm-1": [35, 92, 147, 153, 200, 221, 257, 362, 509, 533], "permittivity_that_each_adds": [77.3, 16.1, 3.59, 0.13, 5.47, 5.56, 3.32, 0.05, 1.37, 0.68], "other_optical_frequencies_cm-1": [93, 149, 216, 251, 295, 436, 506, 564, 771], "highest_polar_longitudinal_frequency_cm-1": 740}, "measured": ["Measured on SrZrO3 (Pnma): static permittivity 38 (ceramic, 293 K).", "Measured on SrZrO3 (Pnma): static permittivity 30 (ceramic, at 11 GHz).", "Measured on SrZrO3 (Pnma): static permittivity 38 (ceramic, 293 K, at 1 MHz)."], "ground_state": {"method": "r²SCAN", "program": "dft", "energy_above_hull_meV_per_atom": 17, "magnetic_order": "none"}, "notes_on_the_results": {"notes": ["Of the 114 that the ions add to the mean permittivity, 77.3 comes from the vibration at 35 cm⁻¹ (kinetic energy 75% Sr and 18% O) and 16.1 from that at 92 cm⁻¹ (60% Sr and 35% O). The polar vibrations' mean frequency, weighted by what each adds and taken over inverse squares, is 42 cm⁻¹.", "The lowest optical vibration's kinetic energy is 75% Sr and 18% O, and the highest one's 100% O.", "The structure's symmetry forbids piezoelectricity.", "The remaining notes are on the crystal's structure and ground state.", "The crystal lies 17 meV per atom above another structure of this formula, a measured one (COD 1528398) in space group Pnma."]}, "run_times": {"this_property": ["r²SCAN DFPT Γ-point phonons, permittivity and Born charges with their ground state (10 atoms, 72 k-points, further k-points of its own for the field's response): 22 s on 16 vCPUs (Intel Xeon)."]}}